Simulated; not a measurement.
{"formula": "HfZr2Ni4Bi4", "space_group": "I-42m", "property": "Bader charges", "method": {"name": "r²SCAN, with Bader's analysis of the density", "program": "our DFT code", "known_error": "In our tests on over 100 crystals, our DFT code's and VASP's mean charges of an element differed by 0.01 e in the median, and by about 0.3 e at most, in perchlorates, where our DFT code's match a calculation with all the electrons."}, "notes": ["Sites are numbered by element in the order of the structure's list, and are given only where an element's atoms differ by 0.05 e or more.", "A Bader charge is not an oxidation state: in a salt it's usually smaller, and in an alloy it also counts how the atoms share the space.", "Our own script averages the atoms' charges, and gives any maximum of the density on a bond between two like atoms of a non-metal or metalloid to those atoms.", "The values leave out spin–orbit coupling.", "The remaining notes are on the crystal's structure and ground state.", "Without spin–orbit coupling, the gap in r²SCAN of a compound of Pb, Bi or Po can be far wider than the real one, as it is in PbTe and Bi₂Te₃."], "values": {"mean_charges_e": {"Hf": 1.57, "Zr": 1.51, "Ni": -0.75, "Bi": -0.4}, "charges_of_unlike_sites_e": {"Bi1": -0.44, "Bi2": -0.36}, "mean_basin_volumes_Å3": {"Hf": 15.5, "Zr": 15.2, "Ni": 17.1, "Bi": 30.0}}, "structure": {"cell": {"a": 6.195, "c": 12.219}, "sites": [["Hf", "2a", 0, 0, 0], ["Zr", "4d", 0, 0.5, 0.25], ["Ni", "8i", 0.2337, 0.2337, 0.1295], ["Bi", "4c", 0, 0.5, 0], ["Bi", "4e", 0, 0, 0.268]], "relaxed_in": "r²SCAN", "starting_structure": "a calculated one from the Open Quantum Materials Database"}, "ground_state": {"method": "r²SCAN", "program": "our DFT code", "energy_above_hull_meV_per_atom": 0, "magnetic_order": "none"}, "run_times": {"this_property": ["Our DFT code, r²SCAN single point with Bader charges (11 atoms, 200 k-points): 63 s on 4 vCPUs (AMD EPYC)."]}}